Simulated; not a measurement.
{"formula": "SrCa4Cu2N4", "space_group": "P4/ncc", "property": "relaxed structure and formation energy", "method": {"name": "r²SCAN", "program": "dft", "known_error": "On compounds other than oxides and halides in our tests, it missed measured formation enthalpies by 0.06 eV per atom and volumes by 1.6% on average. Its competing phases and elements may have used any of our builds. Put on one zero, their energies agreed within 0.13 meV per atom in nine of ten, but about one magnetic run in fifty ended in another state."}, "notes": ["A learned potential took the relaxation's first steps, and DFT finished it. No distortion of lower symmetry was looked for, except any that an order of spins or orbitals brings, so the crystal may be unstable against one.", "The hull is built from a list of measured and predicted phases of these elements, in the same method. Most of those were relaxed by a learned potential and then loosely by DFT, which in a few left the potential's cell as it was.", "In our tests the cohesive energies of 22 transition metals missed by 0.4 eV per atom on average, and a compound carries its elements' errors in proportion.", "The formation energy is relative to fcc Sr (ferromagnetic in r²SCAN, unlike the real metal; the moments lower that metal by about 8 meV per Sr atom), fcc Ca, fcc Cu and N₂ molecules.", "Our list of phases has no other structure of this formula, so none was compared."], "caution": "Some of these results are doubtful; see the notes after them.", "values": {"formation_energy_eV_per_atom": -0.789, "energy_above_hull_meV_per_atom": 0, "cohesive_energy_eV_per_atom": 4.16, "band_gap_eV": 0.47, "gap_is_direct": false, "least_direct_gap_eV": 0.52, "density_g_per_cm3": 3.53, "volume_Å3_per_atom": 18.43, "magnetic_order": "none", "dimensions_of_bonding": 3, "is_polar": false, "nearest_neighbours_Å": {"Cu–N": 1.85, "Ca–N": 2.4, "Sr–N": 2.74}, "neighbours": {"Sr": "4 N at 2.74 Å [SrN₄, all to one side, with angles of 88 and 158°]", "Ca": "4 N at 2.40 to 2.53 Å [CaN₄, with angles of 92 to 159°]", "Cu": "2 N at 1.85 Å (179° apart)", "N": "1 Cu at 1.85 Å, 4 Ca at 2.40 to 2.53 Å and 1 Sr at 2.74 Å"}, "shortest_distances_of_other_pairs_Å": {"Ca–Cu": 2.98, "Ca–Ca": 3.23, "Sr–Cu": 3.31, "Sr–Ca": 3.46, "Cu–Cu": 3.57}, "lowest_mixture_of_other_formulas": [{"formula": "Ca5Cu2N4", "space_group": "P4/ncc", "share_of_atoms": 0.75, "formation_energy_eV_per_atom": -0.798, "structure_is_from": "the Materials Project"}, {"formula": "Sr6Cu3N5", "space_group": "P4_2mc", "share_of_atoms": 0.212, "formation_energy_eV_per_atom": -0.617, "structure_is_from": "the Materials Project"}, {"formula": "Ca3N2", "space_group": "Ia-3", "share_of_atoms": 0.038, "formation_energy_eV_per_atom": -0.953, "structure_is_from": "the Materials Project"}], "energy_above_that_mixture_meV_per_atom": -24}, "structure": {"origin_choice": 2, "cell": {"a": 8.096, "c": 12.375}, "sites": [["Sr", "4c", 0.25, 0.25, 0.1468], ["Ca", "16g", 0.0809, 0.6321, 0.0888], ["Cu", "8f", 0.094, 0.906, 0.25], ["N", "16g", 0.0606, 0.6306, 0.8956]], "relaxed_in": "r²SCAN", "before_relaxation": {"source": "a guess, made by putting other elements into another crystal's structure, and relaxing or resizing it with learned potentials", "space_group": "P4/ncc", "origin_choice": 2, "cell": {"a": 8.096, "c": 12.378}, "sites": [["Sr", "4c", 0.25, 0.25, 0.147], ["Ca", "16g", 0.0796, 0.632, 0.0888], ["Cu", "8f", 0.0964, 0.9036, 0.25], ["N", "16g", 0.0607, 0.6313, 0.8955]]}}, "notes_on_the_results": {"notes": ["With a gap as narrow as this crystal's, r²SCAN can put the wrong valley lowest, as it does in Ge.", "Through its 4 N, Sr shares edges with 4 Ca, and corners with 8 Ca. Through its 4 N, Ca shares edges with 1 Sr and 4 Ca, and corners with 2 Sr and 4 Ca (Ca–N–Ca 109 to 163°). That count leaves out Cu.", "The relaxed crystal is itself among the listed phases, one built by analogy with a form of BaCa₄Cu₂N₄.", "No moments survive from a start with parallel spins.", "The band gap is indirect, from a point near k = (0.4, 0, 0) to Γ. The least direct gap lies at Γ. Here k is in the reciprocal axes of the conventional cell.", "In r²SCAN, a gap as narrow as this crystal's is often half the real one, or less."]}, "run_times": {"relaxation_and_ground_state": ["The learned potential PET-MAD, first guess at the structure, which DFT may not use (44 atoms): 14 s on 4 vCPUs (AMD EPYC).", "r²SCAN single point, 3 runs (44 atoms): from 19 s (18 k-points, spin-polarised) to 30 s (75 k-points) on 16 vCPUs (AMD EPYC), summing to 68 s.", "r²SCAN relaxation (44 atoms, 36 k-points, 4 steps): 20 s on 16 vCPUs (AMD EPYC).", "r²SCAN single point with band energies, 2 runs (44 atoms, 36 k-points): 18 s (bands at 10 k-points) and 36 s (bands at 42 k-points) on 16 vCPUs (AMD EPYC).", "Together these used 39 vCPU-minutes."]}}